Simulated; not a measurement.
{"formula": "Ag5InF8", "space_group": "C2/m", "property": "surface energy and band edges", "of": {"face": "(1 1 1)", "terminations": ["half a plane of Ag4F2, with F at 0.68 Å beneath it as cut", "half a plane of Ag4F2, with F at 0.68 Å beneath it as cut"]}, "method": {"name": "r²SCAN on a slab", "program": "dft"}, "notes": ["The cut leaves half of one plane on each side, and a face that ends in a whole plane can have very different values.", "The cut breaks 22.2 Ag–F (2.32 to 2.59 Å) bonds per nm², for the two new faces together.", "The slab's two sides end in the same planes, but their atoms may lie differently, so its energy and stress are their means, and any pair of numbers has one for each.", "The slab is bare and stoichiometric. A learned potential (PET-OMat) chose its cut and starting positions, from which r²SCAN relaxed it, with its middle held.", "The remaining notes are on the crystal's structure and ground state.", "r²SCAN puts Cu's and Ag's filled d levels too high, so such a compound's gap is typically 1 to 2 eV too narrow, and can close."], "caution": "Some of these results are doubtful; see the notes after them.", "values": {"mean_surface_energy_J_per_m2": null, "ionisation_energy_eV": null, "electron_affinity_eV": null}, "structure": {"cell": {"a": 9.664, "b": 7.501, "c": 7.235, "beta": 123.35}, "sites": [["Ag", "2a", 0, 0, 0], ["Ag", "4e", 0.25, 0.25, 0], ["Ag", "4i", 0.3977, 0, 0.5967], ["In", "2c", 0, 0, 0.5], ["F", "4i", 0.2465, 0, 0.7699], ["F", "4i", 0.2899, 0, 0.2132], ["F", "8j", 0.0499, 0.1884, 0.332]], "relaxed_in": "r²SCAN", "starting_structure": "a calculated one from the Alexandria database", "slab": {"atoms": 84, "thickness_A": 20.8, "surface_cell": {"a": 6.12, "b": 10.42, "gamma": 82.0}}}, "ground_state": {"method": "r²SCAN", "program": "dft", "energy_above_hull_meV_per_atom": 42, "magnetic_order": "none"}, "notes_on_the_results": {"notes": ["More than 3.5 Å below the face, neighbouring atoms move 0.5 Å against each other as the slab relaxes, so it may no longer be a piece of this crystal. So its figures are unreliable, and none is given as a value.", "The remaining notes are on the crystal's structure and ground state.", "Another structure of this formula, one built by analogy with a form of ErAg₅F₈, in space group I-4, lies 28 meV per atom below the crystal."], "on_the_method": {"known_error": "None applies, since it gives no value."}}, "run_times": {"this_property": ["The learned potential PET-OMat, first guess at the structure, which DFT may not use (14 atoms): 12 s on 4 vCPUs (Intel Xeon).", "The learned potential PET-OMat, screening and relaxations of candidate slabs, 3 runs (at most 128 atoms): from 2.3 min (1 face) to 13 min (12 faces) on 16 vCPUs (AMD EPYC), summing to 18 min.", "r²SCAN single point, 11 runs: from 19 s (28 atoms, 72 k-points) to 2.9 min (84 atoms, 15 k-points, cell with vacuum) on 16 vCPUs (Intel Xeon), summing to 15 min.", "r²SCAN single point (14 atoms, 150 k-points): 39 s on 4 vCPUs (Intel Xeon).", "r²SCAN relaxation in a fixed cell, 6 runs (cell with vacuum): from 2.0 min (84 atoms, 8 k-points, 7 steps) to 4.5 min (84 atoms, 12 k-points, 9 steps) on 16 vCPUs (Intel Xeon), summing to 17 min.", "r²SCAN single point with band energies, 3 runs (84 atoms, cell with vacuum): from 2.6 min (15 k-points, bands at 17 k-points) to 3.4 min (12 k-points, bands at 14 k-points) on 16 vCPUs (Intel Xeon), summing to 9.1 min.", "r²SCAN single point with band energies, 2 runs (14 atoms, bands at 1 k-point): 18 s (75 k-points) and 19 s (80 k-points) on 4 vCPUs (Intel Xeon).", "HSE06 single point with band energies (14 atoms, 75 k-points, bands at 2 k-points): 35 s on 16 vCPUs (Intel Xeon).", "HSE06 single point, 2 runs (56 atoms, 6 k-points, cell with vacuum): 4.5 to 5.6 min each on 16 vCPUs (Intel Xeon).", "Together these used 19 vCPU-hours.", "These runs were for 3 cuts of its faces together."]}}